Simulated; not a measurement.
{"property": "hyperfine couplings of a paramagnetic defect, as ESR and ENDOR would see them", "host": "α-Al₂O₃", "formula": "Al2O3", "defect": "Cl on a site of O next to La on a site of Al", "symbol": "Cl_O–La_Al", "charge": 0, "spin_S": "1/2", "method": "Every coupling is calculated by DFT, and not measured, in the plane-wave PAW program VASP 6.6.1 (a patched build), with the tensors as in Szász, Hornos, Marsman and Gali (Phys. Rev. B 88, 075202). Each is under its method's name: the screened hybrid HSE06; DD-PBE0, an unscreened hybrid with a share of 1/ε∞ = 0.322 of exact exchange (with ε∞ from r²SCAN in our DFT code); the meta-GGA r²SCAN; or the GGA PBEsol. With less exact exchange a trapped carrier tends to spread further. The cell has 190 sites, on r²SCAN's lattice from our DFT code, with the Γ point alone, a cutoff of 400 eV and the PAW files Al_GW, Cl_GW, La_GW and O. The starting structure and the spin came from an earlier search over sites, shapes and spins, in r²SCAN and HSE06 in our DFT code. HSE06 relaxed it at that spin, aiming at forces under 0.05 eV/Å. Each method was then made self-consistent at that one structure and spin, from HSE06's orbitals. The contact term includes VASP's perturbative term for the core's polarisation at O, which VASP finds with a GGA's potential in every method. It leaves out the frozen core's polarisation at Al, Cl and La. No quadrupole coupling is given for La, as the field gradient there depends too much on the PAW file or on spin–orbit coupling. The calculation is scalar-relativistic, with no spin–orbit coupling, and so has no g shift and no orbital term. It has no vibrations either. Nuclear spins, moments and abundances are from EasySpin's table, after Stone (IAEA INDC(NDS)-0658 and 0650).", "lab_check": "For nuclei other than transition-metal guests' own, the method passed its check against 73 measured couplings of 45 centres: HSE06's median error in a coupling's size was 7%, with 65 within 30%. DD-PBE0's was 7%, r²SCAN's 10% and PBEsol's 19%. HSE06's median error in 16 measured quadrupole couplings' sizes was 8%, and 58 of 71 centres had the point group of their source's model. Signs weren't checked, and many of the measured values were read from abstracts or from others' tables. Another 8 measured centres have no finished calculation.", "known_error": "In tests in HSE06 on a few centres, the largest coupling of the atom with the most spin changed by up to 7% in a cell twice as large (5 centres, in SiC, AlN, Si₃N₄ and HfO₂), by up to 3% with a higher cutoff and finer grids (9 centres), and by under 1% when relaxed further (10). In the first two of those tests, weaker couplings changed by up to 11% and 6%. All of those were at the Γ point. For five more centres in smaller cells of InGaZnO₄, In₂O₃ and ZnO, three of them at a mean-value point, the higher cutoff and finer grids changed none by over 4%. In narrower gaps the spin reaches further, and the errors are larger: for Se⁺ in Si, in PBEsol, 512 sites on a mesh changed the nearest Si's coupling by about 20%, and a weaker one by over a factor of two. Each PAW file was tested on a few small radicals or free ions, against all-electron X2C in PySCF in the same functional, with the coupling's operator by our own code. Each isotope below has VASP's error in a for the worst test with s-like spin, and for the worst with pure p or d spin, whose a comes from polarisation alone, where there was such a test. Those errors are percentages of the all-electron HSE06 value, and a positive one lies on the side away from zero. With p or d spin, much of r²SCAN's and PBEsol's difference from HSE06 in a is this error in the core's treatment, so b and the atoms' spins compare the functionals more fairly. The field gradients weren't tested in that way. Quadrupole couplings of B, Zn, Ga, Ge and In may be somewhat off. Searching 61 defects again, with three times the random moves, found a lower state at 7 of their 183 stable charges (4%).", "definitions": "Couplings are for H = S·A·I, with the state's whole spin S, and include the sign of the isotope's magnetic moment. The isotropic part a is the contact term. The axial part b is half of the dipolar principal value of largest size, so an axial tensor has a + 2b along its axis and a − b across it. At g = 2, 28.0 MHz splits a line by 1 mT. Vzz is the electric field gradient's principal value of largest size, and η is |Vxx − Vyy|/|Vzz|. In the methods other than HSE06, b and Vzz are from the principal values whose axes lie nearest to HSE06's. An atom's spin is the net spin, in electrons, of all the space that is nearer to it than to any other atom, so a vacancy's is shared among its neighbours. The parts by angular momentum are those within its PAW sphere, which misses much of a diffuse orbital and can take in some of a neighbour's. Places are in Å from the defect's middle. They and the axes are in the Cartesian frame of the primitive cell below. A small v is a vacancy.", "notes": ["In the search this charge was never the lowest, at any Fermi level in the gap, so it would be seen only out of equilibrium, as after light or irradiation.", "The quadrupole coupling of Al may be somewhat too small, through its PAW file."], "structure_in_HSE06": {"in_words": "One La lies 0.71 Å from a 6-fold site of Al, with 8 O at 2.16 to 2.81 Å and 1 Cl at 2.61 Å. One Cl lies on a 4-fold site of O, with 3 Al at 2.13 to 2.25 Å, 1 La at 2.61 Å and 3 O at 2.70 to 2.75 Å. Those two atoms are 2.61 Å apart.", "atoms_as_element_x_y_z_spin": ["La 0.42 -0.71 -1.01 0.30", "Cl -0.42 0.71 1.01 0.05", "Al 0.55 2.31 2.02 0.00", "O 1.43 -2.61 -1.18 0.02", "O 1.69 1.04 -1.11 0.07", "Al -2.35 0.77 -0.01 0.00", "O -1.74 -0.54 -1.23 0.02", "Al 0.52 -0.80 2.38 0.01", "O -0.28 -2.03 1.10 0.01"]}, "spin_on_all_atoms_by_element": {"HSE06": {"Al": 0.28, "Cl": 0.05, "La": 0.3, "O": 0.36}, "DD-PBE0": {"Al": 0.28, "Cl": 0.06, "La": 0.31, "O": 0.36}, "r²SCAN": {"Al": 0.28, "Cl": 0.05, "La": 0.32, "O": 0.35}, "PBEsol": {"Al": 0.32, "Cl": 0.04, "La": 0.24, "O": 0.41}}, "isotopes": {"¹³⁹La": {"I": "7/2", "γ/2π_MHz/T": 6.061, "Q_barn": 0.2, "natural_abundance_percent": 99.91, "tests_on_radicals": {"with pure d spin": "none", "with s-like spin": {"all_electron_a_in_HSE06_MHz": 2920, "VASP's_error_percent": {"HSE06": -8, "r²SCAN": -11, "PBEsol": -17}}, "VASP's_error_in_b_in_HSE06_percent": -2}}, "³⁵Cl": {"I": "3/2", "γ/2π_MHz/T": 4.177, "Q_barn": -0.0817, "natural_abundance_percent": 75.78, "tests_on_radicals": {"with s-like spin": {"all_electron_a_in_HSE06_MHz": 75.1, "VASP's_error_percent": {"HSE06": 2, "r²SCAN": -10, "PBEsol": 9}}, "with pure p spin": {"all_electron_a_in_HSE06_MHz": -17.0, "VASP's_error_percent": {"HSE06": -28, "r²SCAN": 82, "PBEsol": -97}}, "VASP's_error_in_b_in_HSE06_percent": 0}}, "²⁷Al": {"I": "5/2", "γ/2π_MHz/T": 11.103, "Q_barn": 0.1466, "natural_abundance_percent": 100.0, "tests_on_radicals": {"with s-like spin": {"all_electron_a_in_HSE06_MHz": 640, "VASP's_error_percent": {"HSE06": -1, "r²SCAN": -5, "PBEsol": 0}}, "with pure p spin": {"all_electron_a_in_HSE06_MHz": -118, "VASP's_error_percent": {"HSE06": 4, "r²SCAN": 11, "PBEsol": -4}}, "VASP's_error_in_b_in_HSE06_percent": 0}}, "¹⁷O": {"I": "5/2", "γ/2π_MHz/T": -5.774, "Q_barn": -0.0256, "natural_abundance_percent": 0.038, "tests_on_radicals": {"with s-like spin": {"all_electron_a_in_HSE06_MHz": -275, "VASP's_error_percent": {"HSE06": 3, "r²SCAN": 15, "PBEsol": 6}}, "with pure p spin": {"all_electron_a_in_HSE06_MHz": -58.8, "VASP's_error_percent": {"HSE06": 5, "r²SCAN": 69, "PBEsol": 19}}, "VASP's_error_in_b_in_HSE06_percent": 2}}}, "about_the_shells": "No symmetry was imposed on the runs. The approximate point group has those of the crystal's operations that keep the nearby atoms within 0.07 Å (0.2 Å in a flexible network, if its bonds match), and the main spins and their couplings within 15%, in HSE06 or on a mesh if one was run. Spins and tensors are averaged over it, since the supercell and its k-point often have less symmetry than the defect. Where they split like nuclei by more than that, the group found is too low. A shell is the nuclei of one element that lie about as far from the defect's middle and whose principal values match within about 5% of the largest, by symmetry or by chance. Its values are their mean, and its place, neighbours and axis are those of one of them. Only the defect's own atoms, those with the most spin and the most strongly coupled are given, and none that lies nearly as close to the defect's image in the next cell. The values are for one frozen structure, whose spin can be gathered on fewer atoms than ESR finds. A real centre that hops or tunnels between like distortions shows their average, and one on another of the host's sites may differ.", "approximate_point_group": "C1", "shells": [{"nucleus": "¹³⁹La", "count": 1, "role": "the defect's own and the one with the most spin in HSE06", "place_Å": "0.42 -0.71 -1.01", "neighbours": "8 O at 2.16 to 2.81 Å and 1 Cl at 2.61 Å", "spin_on_each_atom": {"HSE06": 0.305, "DD-PBE0": 0.31, "r²SCAN": 0.322, "PBEsol": 0.236}, "spin_in_its_sphere_in_HSE06": {"s": 0.004, "p": 0.008, "d": 0.128, "f": 0.125}, "isotropic_a_MHz": {"HSE06": 68.2, "DD-PBE0": 27.5, "r²SCAN": 213, "PBEsol": 190}, "axial_b_MHz": {"HSE06": 21.1, "DD-PBE0": 23.2, "r²SCAN": 18.4, "PBEsol": 14.0}, "principal_values_in_HSE06_MHz": [110, 51.0, 43.4], "axis_of_b_in_HSE06": "-0.45 0.87 -0.20"}, {"nucleus": "³⁵Cl", "count": 1, "role": "the defect's own", "place_Å": "-0.42 0.71 1.01", "from_the_nearest_atom_with_the_most_spin_Å": 2.61, "neighbours": "3 Al at 2.13 to 2.25 Å and 1 La at 2.61 Å", "spin_on_each_atom": {"HSE06": 0.054, "DD-PBE0": 0.057, "r²SCAN": 0.049, "PBEsol": 0.035}, "spin_in_its_sphere_in_HSE06": {"p": -0.005, "d": 0.019}, "isotropic_a_MHz": {"HSE06": -2.15, "DD-PBE0": -4.41, "r²SCAN": 0.62, "PBEsol": 11.2}, "axial_b_MHz": {"HSE06": -0.64, "DD-PBE0": -0.68, "r²SCAN": -0.31, "PBEsol": -0.4}, "principal_values_in_HSE06_MHz": [-3.43, -1.93, -1.1], "axis_of_b_in_HSE06": "-0.48 0.01 0.88", "quadrupole_coupling_eQVzz/h_MHz": {"HSE06": 16.4, "DD-PBE0": 16.4, "r²SCAN": 16.2, "PBEsol": 15.6}, "η_in_HSE06": 0.96}, {"nucleus": "²⁷Al", "count": 1, "place_Å": "0.37 2.10 -1.89", "from_the_nearest_atom_with_the_most_spin_Å": 2.95, "neighbours": "6 O at 1.85 to 2.11 Å", "spin_on_each_atom": {"HSE06": 0.197, "DD-PBE0": 0.205, "r²SCAN": 0.183, "PBEsol": 0.136}, "spin_in_its_sphere_in_HSE06": {"s": 0.056, "p": 0.033, "d": 0.013}, "isotropic_a_MHz": {"HSE06": 543, "DD-PBE0": 545, "r²SCAN": 500, "PBEsol": 445}, "axial_b_MHz": {"HSE06": 15.3, "DD-PBE0": 16.5, "r²SCAN": 14.4, "PBEsol": 9.29}, "principal_values_in_HSE06_MHz": [574, 529, 527], "axis_of_b_in_HSE06": "0.36 0.82 -0.45", "quadrupole_coupling_eQVzz/h_MHz": {"HSE06": 8.04, "DD-PBE0": 8.3, "r²SCAN": 7.64, "PBEsol": 6.99}, "η_in_HSE06": 0.51}, {"nucleus": "¹⁷O", "count": 1, "place_Å": "-1.48 2.03 -1.22", "from_the_nearest_atom_with_the_most_spin_Å": 3.34, "neighbours": "4 Al at 1.80 to 1.99 Å", "spin_on_each_atom": {"HSE06": 0.101, "DD-PBE0": 0.106, "r²SCAN": 0.093, "PBEsol": 0.072}, "spin_in_its_sphere_in_HSE06": {"s": 0.018, "p": 0.039}, "isotropic_a_MHz": {"HSE06": -177, "DD-PBE0": -178, "r²SCAN": -167, "PBEsol": -150}, "core's_part_of_a_in_HSE06_MHz": 3.83, "axial_b_MHz": {"HSE06": -8.68, "DD-PBE0": -9.29, "r²SCAN": -8.04, "PBEsol": -5.58}, "principal_values_in_HSE06_MHz": [-195, -169, -169], "axis_of_b_in_HSE06": "0.88 -0.46 0.09", "quadrupole_coupling_eQVzz/h_MHz": {"HSE06": 3.41, "DD-PBE0": 3.49, "r²SCAN": 3.23, "PBEsol": 2.91}, "η_in_HSE06": 0.17}, {"nucleus": "¹⁷O", "count": 1, "place_Å": "1.69 1.04 -1.11", "from_the_nearest_atom_with_the_most_spin_Å": 2.17, "neighbours": "3 Al at 1.82 to 1.86 Å and 1 La at 2.17 Å", "spin_on_each_atom": {"HSE06": 0.069, "DD-PBE0": 0.074, "r²SCAN": 0.062, "PBEsol": 0.044}, "spin_in_its_sphere_in_HSE06": {"s": 0.008, "p": 0.023}, "isotropic_a_MHz": {"HSE06": -78.0, "DD-PBE0": -78.7, "r²SCAN": -74.3, "PBEsol": -64.8}, "core's_part_of_a_in_HSE06_MHz": 2.93, "axial_b_MHz": {"HSE06": -5.91, "DD-PBE0": -6.52, "r²SCAN": -5.3, "PBEsol": -3.26}, "principal_values_in_HSE06_MHz": [-89.9, -72.6, -71.7], "axis_of_b_in_HSE06": "0.93 -0.35 0.15", "quadrupole_coupling_eQVzz/h_MHz": {"HSE06": 3.51, "DD-PBE0": 3.52, "r²SCAN": 3.53, "PBEsol": 3.53}, "η_in_HSE06": 0.54}, {"nucleus": "¹⁷O", "count": 1, "place_Å": "-0.32 0.73 -3.31", "from_the_nearest_atom_with_the_most_spin_Å": 2.81, "neighbours": "4 Al at 1.86 to 2.09 Å and 1 La at 2.81 Å", "spin_on_each_atom": {"HSE06": 0.047, "DD-PBE0": 0.05, "r²SCAN": 0.041, "PBEsol": 0.033}, "spin_in_its_sphere_in_HSE06": {"s": 0.007, "p": 0.014}, "isotropic_a_MHz": {"HSE06": -67.0, "DD-PBE0": -65.4, "r²SCAN": -63.0, "PBEsol": -67.9}, "core's_part_of_a_in_HSE06_MHz": 1.47, "axial_b_MHz": {"HSE06": -3.67, "DD-PBE0": -4.03, "r²SCAN": -3.19, "PBEsol": -2.12}, "principal_values_in_HSE06_MHz": [-74.3, -63.5, -63.2], "axis_of_b_in_HSE06": "0.11 0.42 0.90", "quadrupole_coupling_eQVzz/h_MHz": {"HSE06": 1.47, "DD-PBE0": 1.51, "r²SCAN": 1.36, "PBEsol": 1.2}, "η_in_HSE06": 0.87}, {"nucleus": "²⁷Al", "count": 1, "place_Å": "0.52 -0.80 2.38", "from_the_nearest_atom_with_the_most_spin_Å": 3.4, "neighbours": "5 O at 1.79 to 1.95 Å and 1 Cl at 2.25 Å", "spin_on_each_atom": {"HSE06": 0.013, "DD-PBE0": 0.013, "r²SCAN": 0.013, "PBEsol": 0.013}, "spin_in_its_sphere_in_HSE06": {"s": 0.006, "p": 0.003, "d": 0.001}, "isotropic_a_MHz": {"HSE06": 60.5, "DD-PBE0": 52.4, "r²SCAN": 61.2, "PBEsol": 75.0}, "axial_b_MHz": {"HSE06": 1.32, "DD-PBE0": 1.36, "r²SCAN": 1.15, "PBEsol": 0.8}, "principal_values_in_HSE06_MHz": [63.2, 59.4, 59.0], "axis_of_b_in_HSE06": "-0.48 0.68 -0.55", "quadrupole_coupling_eQVzz/h_MHz": {"HSE06": -3.48, "DD-PBE0": -3.53, "r²SCAN": -3.25, "PBEsol": -3.21}, "η_in_HSE06": 0.93}, {"nucleus": "²⁷Al", "count": 1, "place_Å": "-2.00 3.50 -0.31", "from_the_nearest_atom_with_the_most_spin_Å": 4.9, "neighbours": "6 O at 1.80 to 2.03 Å", "spin_on_each_atom": {"HSE06": 0.008, "DD-PBE0": 0.008, "r²SCAN": 0.008, "PBEsol": 0.009}, "spin_in_its_sphere_in_HSE06": {"s": 0.004, "p": 0.002, "d": 0.001}, "isotropic_a_MHz": {"HSE06": 42.1, "DD-PBE0": 36.5, "r²SCAN": 43.8, "PBEsol": 58.0}, "axial_b_MHz": {"HSE06": 1.3, "DD-PBE0": 1.37, "r²SCAN": 1.16, "PBEsol": 0.82}, "principal_values_in_HSE06_MHz": [44.7, 40.9, 40.7], "axis_of_b_in_HSE06": "-0.12 0.79 0.60", "quadrupole_coupling_eQVzz/h_MHz": {"HSE06": -6.13, "DD-PBE0": -6.26, "r²SCAN": -5.75, "PBEsol": -5.38}, "η_in_HSE06": 0.75}], "agreement_between_methods": {"about": "Each is against HSE06. The overlap is 1 − Σ|s − s′|/Σ(|s| + |s′|) over all atoms, and is 1 where their spins are the same. The counts and the mean are over the shells above that have a principal value of 5 MHz or more in HSE06, and the mean is of the changes' sizes, in the principal value whose axis lies nearest to that of HSE06's largest.", "DD-PBE0": {"overlap_of_the_atoms'_spins": 0.97, "shells_with_the_same_sign_of_a": "7 of 7", "same_strongest_shell": true, "mean_change_in_the_largest_principal_value_percent": 9}, "r²SCAN": {"overlap_of_the_atoms'_spins": 0.94, "shells_with_the_same_sign_of_a": "7 of 7", "same_strongest_shell": true, "mean_change_in_the_largest_principal_value_percent": 22}, "PBEsol": {"overlap_of_the_atoms'_spins": 0.76, "shells_with_the_same_sign_of_a": "7 of 7", "same_strongest_shell": true, "mean_change_in_the_largest_principal_value_percent": 30}}, "host_crystal": {"space_group": "R-3c", "primitive_cell_Å": ["-4.7596 0.0000 0.0000", "2.3798 -4.1219 0.0000", "-2.3798 1.3740 4.3321"], "supercell_matrix": [[-2, -3, -1], [0, 2, -1], [3, 0, -1]], "nearest_image_Å": 12.7}, "run_times": ["a rough start in PBEsol or PBEsol+U, an HSE06 relaxation, and the couplings in HSE06 and then in the three other methods, in VASP (190 atoms): 6,540 s on 16 vCPUs (Intel Xeon)."]}